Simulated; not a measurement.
{"formula": "GaAl3P4", "space_group": "P-43m", "property": "a dopant's or impurity's charge states, levels and formation energy", "of": {"defect": "Mn on Ga's site"}, "series": ["Guests on Ga's site in GaAl3P4 (P-43m)", "Mn on Ga's site in different crystals"], "results": {"r²SCAN": {"method": {"name": "r²SCAN supercell at one k-point, searched from several starting structures in PBEsol, corrected for its size, and set against HSE06's band edges, with the energies of the states that are stable or nearly so from a larger supercell of 96 atoms", "program": "VASP 6.6.1 for the supercells and the alignment of the band edges, and our DFT code for the host's permittivities, gap in HSE06 and competing phases, with our own scripts for the search, the relaxations and the size correction", "known_error": "As it's run here, against 45 measured levels of 3d metals on a site (19 in Si or Ge), this method was 0.21 eV off on average, or 17% of the gap (101% at worst), and mostly too high, where guessing mid-gap is 24% off. Any that it didn't find in the gap (8) count as at its edge. That missed our pass mark, since it often mistook the change from one guest to another. As it's run here, 30 levels of 3d metals were 0.19 eV from measured ones on average, or 22% of their mean depth, and mostly too high. Any that it didn't find in the gap (1) count as at its edge. The tests of the method as it's run here weren't blind: the calculation, and our rules for which values count, were refined after results on those cases had been seen, though nothing was fitted to them. With earlier builds and no larger supercell, a blind test passed our mark on 28 levels of Ti to Cu, nearly all in tetrahedral semiconductors, whose depths were 0.18 eV from measured ones on average (21% of the mean depth), though both in gaps of over 3.5 eV were 0.8 eV too high. Formation energies were checked only for 8 interstitial 3d metals in Si, and were 0.43 eV (16%) from measured ones on average, and mostly too low.", "formation_energies": "They are VASP's, all shifted by under 0.01 eV, which is our DFT code's difference from it on single points at a charge of −1, each with its own elements. That is because VASP's PAW files here are lighter."}, "values": {"host_band_gap_in_HSE06_eV": 2.31, "stable_charges": [1, 0, -1], "transition_levels": [{"charges": "+1/0", "above_valence_band_eV": 0.4, "below_conduction_band_eV": 1.91}, {"charges": "0/-1", "above_valence_band_eV": 0.75, "below_conduction_band_eV": 1.55}], "formation_energy_with_fermi_level_at_valence_band_top_eV": {"+2": 1.05, "+1": 0.89, "0": 1.29, "-1": 2.04}, "formation_energy_with_fermi_level_in_mid_gap_eV": 0.89, "growth_for_these_energies": {"favours_the_defect": "most", "chemical_potentials_from_elements_at_0_K_eV": {"Mn": -0.68, "Ga": -0.49}, "in_equilibrium_with": ["solid GaP from the Materials Project", "solid MnP (structure from our own calculations)"]}, "unpaired_electrons": {"+1": 3, "0": 4, "-1": 5}}, "bader_charges": {"method": "Bader's partition of r²SCAN's density in our DFT code, on VASP's structures and spins, in units of e. They are usually much smaller than formal charges.", "by_the_cell's_charge": {"+1": {"guest": 0.99, "atom_that_it_replaces": 0.93, "nearest_neighbours": [{"element": "P", "count": 4, "mean_charge": -1.77, "in_the_perfect_crystal": -1.89}]}, "0": {"guest": 1.02, "atom_that_it_replaces": 0.93, "nearest_neighbours": [{"element": "P", "count": 4, "mean_charge": -1.92, "in_the_perfect_crystal": -1.89}]}, "−1": {"guest": 1.01, "atom_that_it_replaces": 0.93, "nearest_neighbours": [{"element": "P", "count": 4, "mean_charge": -2.07, "in_the_perfect_crystal": -1.89}]}}}, "second_code": {"method": "Our DFT code repeated the stable states in r²SCAN as single points on VASP's structures and spins, with its own PAW files and its own energies of the elements. It then searched each for a lower electronic state, with the spin free and the atoms held. The structures, the band edges, any change in a larger supercell and any hydrogen-like estimate are taken from the first calculation, so those aren't checked.", "levels_above_valence_band": {"(+1/0)": {"VASP_eV": 0.4, "dft_eV": 0.41, "difference_as_percent_of_the_gap": 0.4}, "(0/−1)": {"VASP_eV": 0.75, "dft_eV": 0.75, "difference_as_percent_of_the_gap": 0.1}}, "formation_energy_from_the_elements_in_mid_gap": {"VASP_eV": 0.7, "dft_eV": 0.69, "difference_as_percent": -0.3}, "search_by_charge": {"+1": "It found no state more than 0.05 eV lower.", "0": "It found no state more than 0.05 eV lower.", "−1": "It found no state more than 0.05 eV lower."}}}, "HSE06": {"method": {"name": "HSE06 supercell at one k-point, with the atoms relaxed from where r²SCAN left them after a search in PBEsol, and corrected for its size, with r²SCAN's changes of energy in a larger supercell of 96 atoms", "program": "Our DFT code, after the semilocal runs in VASP 6.6.1, with our own scripts for the search, the relaxations and the size correction", "known_error": "As it's run here, against 45 measured levels of 3d metals on a site (19 in Si or Ge), this method was 0.18 eV off on average, or 16% of the gap (101% at worst), where guessing mid-gap is 24% off. Any that it didn't find in the gap (7) count as at its edge. That missed our pass mark, since it often mistook the change from one guest to another. As it's run here, 30 levels of 3d metals were 0.18 eV from measured ones on average, or 21% of their mean depth. Any that it didn't find in the gap (5) count as at its edge. The tests of the method as it's run here weren't blind: the calculation, and our rules for which values count, were refined after results on those cases had been seen, though nothing was fitted to them."}, "values": {"host_band_gap_eV": 2.31, "stable_charges": [1, 0, -1], "transition_levels": [{"charges": "+1/0", "above_valence_band_eV": 0.15, "below_conduction_band_eV": 2.16}, {"charges": "0/-1", "above_valence_band_eV": 0.46, "below_conduction_band_eV": 1.84}]}, "second_code": {"method": "For a random sample, VASP repeated this study in HSE06 with its own PAW files, from the same structures of r²SCAN's, which it relaxed. It shares the host's gap, the step from the supercell's k-point to the valence-band top, the permittivity and r²SCAN's changes in a larger supercell. It tried only the spins that r²SCAN had, and made no search for a lower state.", "levels_above_valence_band": {"(+1/0)": {"dft_eV": 0.15, "VASP_eV": 0.15, "difference_as_percent_of_the_gap": 0.3}, "(0/−1)": {"dft_eV": 0.46, "VASP_eV": 0.47, "difference_as_percent_of_the_gap": 0.2}}, "formation_energy_from_the_elements_in_mid_gap": {"dft_eV": 0.17, "VASP_eV": 0.17, "difference_as_percent": 1.8}}}, "DD-RSH-CAM": {"method": {"name": "DD-RSH-CAM supercell at one k-point, with the atoms relaxed from where r²SCAN left them after a search in PBEsol, and corrected for its size, with r²SCAN's changes of energy in a larger supercell of 96 atoms", "program": "Our DFT code, after the semilocal runs in VASP 6.6.1, with our own scripts for the search, the relaxations and the size correction", "known_error": "As it's run here, against 42 measured levels of 3d metals on a site (19 in Si or Ge), this method was 0.23 eV off on average, or 19% of the gap (89% at worst), where guessing mid-gap is 24% off. Any that it didn't find in the gap (7) count as at its edge. That missed our pass mark, since it often mistook the change from one guest to another. It gave no value for 3 more. As it's run here, 27 levels of 3d metals were 0.44 eV from measured ones on average, or 51% of their mean depth. We count that as a miss. Any that it didn't find in the gap (7) count as at its edge. It gave no value for 3 more, which may be the harder ones. The tests of the method as it's run here weren't blind: the calculation, and our rules for which values count, were refined after results on those cases had been seen, though nothing was fitted to them."}, "values": {"host_band_gap_eV": 2.46, "stable_charges": [1, 0, -1], "transition_levels": [{"charges": "+1/0", "above_valence_band_eV": 0.21, "below_conduction_band_eV": 2.25}, {"charges": "0/-1", "above_valence_band_eV": 0.42, "below_conduction_band_eV": 2.04}]}, "second_code": {"method": "For a random sample, VASP repeated this study in DD-RSH-CAM with its own PAW files, from the same structures of r²SCAN's, which it relaxed. It shares the host's gap, the step from the supercell's k-point to the valence-band top, the permittivity and r²SCAN's changes in a larger supercell. It tried only the spins that r²SCAN had, and made no search for a lower state."}}}, "formation_energy_from_the_elements_in_mid_gap": {"about": "The guest comes from its element at 0 K, and any atom that it replaces returns to its own, so no compound limits their chemical potentials. The Fermi level is in the middle of HSE06's gap, and each method has its own lowest charge there. The elements have r²SCAN's structures and magnetic orders in each method, but for weak moments and moves worth under 0.05 eV, and any change that r²SCAN found in a larger supercell is added in each. Unless it's noted otherwise, the r²SCAN and rev-vdW-DF2 values are VASP's, shifted by our DFT code's difference from it on single points in r²SCAN. The HSE06 value comes from the same code and supercells as its levels, with no dispersion forces. The rev-vdW-DF2 value comes from single points in VASP on r²SCAN's structures and spins, at each charge within 0.5 eV of the lowest in r²SCAN. HSE06's and rev-vdW-DF2's formation energies haven't been checked against measurements. HSE06's value rests on elemental Mn, and a hybrid is poorly suited to a magnetic metal.", "r²SCAN": {"program": "VASP, shifted towards our DFT code", "charge": -1, "energy_eV": 0.69}, "HSE06": {"program": "our DFT code", "charge": -1, "energy_eV": 0.17, "by_charge_with_fermi_level_at_valence_band_top_eV": {"+1": 0.71, "0": 0.85, "−1": 1.32}}, "rev-vdW-DF2": {"program": "VASP, shifted towards our DFT code", "charge": -1, "energy_eV": 1.29}, "agreement": {"on_the_sign": "they agree", "spread_eV": 1.12, "spread_as_percent_of_the_mean_size": 156}}, "explaining_quantities": {"about": "These are for the first supercell, and the charges that came out stable, except those whose energy is only an estimate. Each functional relaxes from the last one's structure, and stops once it's predicted to gain under 8 meV more (16 in r²SCAN, after its first step), so distances may be a few hundredths of an Å off its own minimum, or still the last one's. One k-point can split bonds that should be equal, by as much as 6% for a soft centre in a narrow gap, and so a splitting of that size doesn't show a real distortion. A guest's move off its site may be false too. Orbitals are Kohn–Sham ones at the supercell's one k-point, which misses the band edges, and count from that functional's own valence-band top with no correction for the cell's charge, so they aren't transition levels. The nearest atoms needn't all be bonded.", "host_band_edges_on_r²SCAN's_structure_with_the_mean_potentials_aligned": {"r²SCAN": {"valence_band_top_eV": 0.0, "conduction_band_bottom_eV": 1.94}, "HSE06": {"valence_band_top_eV": -0.29, "conduction_band_bottom_eV": 2.02}}, "host_static_permittivity_in_r²SCAN_principal_values": [10.0, 10.0, 10.0], "r²SCAN": {"moments_and_shares": "within VASP's atomic spheres", "nearest_atoms_of_the_replaced_atom_Å": {"P": [2.37, 2.37, 2.37, 2.37]}, "by_charge": {"+1": {"nearest_atoms_Å": {"P": [2.33, 2.33, 2.34, 2.33]}, "guest_off_its_site_Å": 0.04, "largest_move_of_a_host_atom_Å": 0.09, "the_cell's_moment_μB": 3, "moment_on_the_guest_μB": 3.42, "highest_filled_orbital": {"eV": -0.18, "percent_on_the_guest": 33}, "lowest_empty_orbital": {"eV": 0.19, "percent_on_the_guest": 39}}, "0": {"nearest_atoms_Å": {"P": [2.38, 2.38, 2.38, 2.38]}, "guest_off_its_site_Å": 0.0, "largest_move_of_a_host_atom_Å": 0.08, "the_cell's_moment_μB": 4, "moment_on_the_guest_μB": 3.82, "highest_filled_orbital": {"eV": 0.05, "percent_on_the_guest": 35}, "lowest_empty_orbital": {"eV": 0.37, "percent_on_the_guest": 42}}, "-1": {"nearest_atoms_Å": {"P": [2.43, 2.43, 2.42, 2.43]}, "guest_off_its_site_Å": 0.01, "largest_move_of_a_host_atom_Å": 0.06, "the_cell's_moment_μB": 5, "moment_on_the_guest_μB": 4.19, "highest_filled_orbital": {"eV": 0.27, "percent_on_the_guest": 42}, "lowest_empty_orbital": {"eV": 2.41, "percent_on_the_guest": 15}}}}, "HSE06": {"moments_and_shares": "Hirshfeld's and Voronoi's, in our DFT code", "nearest_atoms_of_the_replaced_atom_Å": {"P": [2.37, 2.37, 2.37, 2.37]}, "by_charge": {"+1": {"nearest_atoms_Å": {"P": [2.39, 2.4, 2.41, 2.42]}, "guest_off_its_site_Å": 0.03, "largest_move_of_a_host_atom_Å": 0.09, "the_cell's_moment_μB": 3, "moment_on_the_guest_μB": 3.95, "highest_filled_orbital": {"eV": -0.34, "percent_on_the_guest": 11}, "lowest_empty_orbital": {"eV": 0.37, "percent_on_the_guest": 17}}, "0": {"nearest_atoms_Å": {"P": [2.41, 2.41, 2.41, 2.41]}, "guest_off_its_site_Å": 0.0, "largest_move_of_a_host_atom_Å": 0.09, "the_cell's_moment_μB": 4, "moment_on_the_guest_μB": 4.14, "highest_filled_orbital": {"eV": -0.13, "percent_on_the_guest": 14}, "lowest_empty_orbital": {"eV": 0.58, "percent_on_the_guest": 21}}, "-1": {"nearest_atoms_Å": {"P": [2.44, 2.44, 2.44, 2.44]}, "guest_off_its_site_Å": 0.0, "largest_move_of_a_host_atom_Å": 0.08, "the_cell's_moment_μB": 5, "moment_on_the_guest_μB": 4.46, "highest_filled_orbital": {"eV": 0.03, "percent_on_the_guest": 17}, "lowest_empty_orbital": {"eV": 2.82, "percent_on_the_guest": 3}}}}, "DD-RSH-CAM": {"moments_and_shares": "Hirshfeld's and Voronoi's, in our DFT code", "nearest_atoms_of_the_replaced_atom_Å": {"P": [2.38, 2.38, 2.38, 2.38]}, "by_charge": {"+1": {"nearest_atoms_Å": {"P": [2.45, 2.46, 2.49, 2.5]}, "guest_off_its_site_Å": 0.02, "largest_move_of_a_host_atom_Å": 0.12, "the_cell's_moment_μB": 3, "moment_on_the_guest_μB": 4.39, "highest_filled_orbital": {"eV": -0.34, "percent_on_the_guest": 9}, "lowest_empty_orbital": {"eV": 0.49, "percent_on_the_guest": 11}}, "0": {"nearest_atoms_Å": {"P": [2.46, 2.46, 2.46, 2.47]}, "guest_off_its_site_Å": 0.0, "largest_move_of_a_host_atom_Å": 0.11, "the_cell's_moment_μB": 4, "moment_on_the_guest_μB": 4.48, "highest_filled_orbital": {"eV": -0.16, "percent_on_the_guest": 10}, "lowest_empty_orbital": {"eV": 0.59, "percent_on_the_guest": 14}}, "-1": {"nearest_atoms_Å": {"P": [2.48, 2.48, 2.48, 2.48]}, "guest_off_its_site_Å": 0.0, "largest_move_of_a_host_atom_Å": 0.1, "the_cell's_moment_μB": 5, "moment_on_the_guest_μB": 4.64, "highest_filled_orbital": {"eV": -0.07, "percent_on_the_guest": 11}, "lowest_empty_orbital": {"eV": 3.0, "percent_on_the_guest": 1}}}}}, "structure": {"host": {"relaxed_in": "r²SCAN", "relaxed_by": "our DFT code", "cell": {"a": 5.473}, "sites": [["Ga", "1a", 0, 0, 0], ["Al", "3c", 0, 0.5, 0.5], ["P", "4e", 0.2502, 0.2502, 0.2502]], "starting_structure": "an ordered model of a disordered alloy, made by putting other elements into a structure from the Materials Project or the Crystallography Open Database and relaxing it with the learned potential PET-OMat"}, "defect_in_r²SCAN": {"supercell_vectors_Å": [[-5.473, -5.473, 5.473], [-5.473, 5.473, 5.473], [-5.473, 0.0, -10.945]], "the_16_nearest_atoms_from_the_guest_by_charge_Å": {"+1": [["P", 1.43, -1.26, -1.34], ["P", -1.42, -1.26, 1.35], ["P", 1.38, 1.36, 1.31], ["P", -1.39, 1.36, -1.29], ["Al", -0.04, -2.65, -2.69], ["Al", 0.04, -2.65, 2.71], ["Al", 0.01, 2.75, -2.7], ["Al", -2.77, -2.69, -0.01], ["Al", -0.01, 2.75, 2.72], ["Al", 2.78, -2.69, 0.02], ["Al", -2.77, 0.01, -2.72], ["Al", 2.78, 0.01, 2.73], ["Al", 2.79, 0.07, -2.76], ["Al", 2.77, 2.78, -0.04], ["Al", -2.78, 0.07, 2.77], ["Al", -2.78, 2.79, 0.05]], "0": [["P", -1.41, -1.31, 1.4], ["P", 1.4, 1.31, 1.41], ["P", 1.4, -1.31, -1.4], ["P", -1.41, 1.31, -1.4], ["Al", 0.0, 2.69, -2.73], ["Al", 2.73, 2.69, 0.0], ["Al", -2.74, 2.7, 0.0], ["Al", 0.0, 2.7, 2.74], ["Al", 0.01, -2.7, 2.73], ["Al", 0.0, -2.7, -2.73], ["Al", 2.73, -2.7, 0.01], ["Al", -2.73, -2.7, -0.01], ["Al", 2.78, -0.01, 2.78], ["Al", -2.78, -0.01, -2.78], ["Al", 2.79, 0.0, -2.78], ["Al", -2.79, 0.0, 2.78]], "-1": [["P", 1.4, 1.4, 1.4], ["P", 1.39, -1.41, -1.4], ["P", -1.39, -1.41, 1.4], ["P", -1.4, 1.4, -1.41], ["Al", 0.02, 2.73, 2.73], ["Al", -2.73, -0.03, 2.73], ["Al", -2.73, 2.73, -0.02], ["Al", 2.73, -0.03, -2.73], ["Al", 2.74, 2.73, 0.02], ["Al", -0.02, 2.73, -2.74], ["Al", 2.74, 0.02, 2.74], ["Al", -2.74, 0.02, -2.74], ["Al", 2.74, -2.75, -0.03], ["Al", -2.74, -2.75, 0.02], ["Al", -0.02, -2.75, 2.74], ["Al", 0.02, -2.75, -2.74]]}}}, "notes": {"on all the methods": ["Charges from +4 to −2 were calculated, in a supercell of 48 atoms whose images lie 9.5 Å apart. There, at one mean-value k-point, away from Γ, VASP relaxed 59 defect structures with PBEsol, and then, with r²SCAN, the best at each charge that the defect held. A relaxation stops, often at its first step in the second functional, once it is predicted to gain under 4 meV more in the first or 8 meV in the second (16 after its first step), and that gain is counted. One that runs out of steps may have up to 50 meV left. The size correction (after Kumagai and Oba) uses a static permittivity of 10.0. Of the structures in PBEsol, 24 began from random distortions, at charges of +2, +1, 0 and −1. Where PBEsol left other forms near the best there, the lowest few were relaxed in r²SCAN too. That stage found no clearly lower state that is counted.", "Only the nearest neighbours are listed, so longer bonds may be left out.", "Every value leaves out spin–orbit coupling, which in r²SCAN narrows the host's gap by 0.02 eV (1%).", "The host was relaxed with its symmetry kept. On a coarser k-mesh that both codes took, VASP's gap with the supercell's PAW files differs from our DFT code's in HSE06 by +0.003 eV (+0.1%), and in DD-RSH-CAM by +0.009 eV (+0.4%).", "DD-RSH-CAM's share of exact exchange comes from the electronic permittivity in r²SCAN, and wasn't made self-consistent. Fitted to the screening in the random-phase approximation on r²SCAN's bands, its inverse range is 1.24 Å⁻¹.", "The search can still miss a lower structure. In 91 settled defects of a random sample, twelve further random starting structures at each charge that they held lowered the least energy at some Fermi level by over 0.1 eV in 11, in r²SCAN's first supercell. The median of those falls was 0.4 eV (17% of the gap), and the largest 1.9 eV. Counting unstable charges too, 27 of 424 states fell by over 0.1 eV. This record's values include no such further random structures.", "To scale any error here, 0.1 eV is 4.3% of this crystal's gap in HSE06. The tests and other runs of ours that the methods' notes cite mostly used earlier builds of the programs."], "on r²SCAN": ["Aligned by the mean electrostatic potential, HSE06's valence-band top lies 0.29 eV below r²SCAN's, and its conduction-band bottom 0.08 eV above r²SCAN's, whose gap is 1.94 eV with the supercell's settings. Unless it is said below, a deep level stays put while those edges move, so its depth changes by that edge's shift.", "With r²SCAN, VASP also relaxed the states that are stable or nearly so in a larger supercell, of 96 atoms whose images lie 13.4 Å apart, and corrected them likewise. That changed their energies by −0.36 eV at +2, −0.23 eV at +1, −0.05 eV at 0 and −0.01 eV at −1. The results include those changes, while the structures and the relaxation that follows a capture are the first cell's. Any other charge takes the change of the nearest one that was repeated. Counting from the valence-band top, the first cell alone gave (+1/0) at 0.22 eV; (0/−1) at 0.71 eV. A still larger cell might move (+1/0) by up to as much again, either way.", "At a charge of +1, with three unpaired electrons and 86% of the atoms' spin on one Mn, it has 4 P at 2.33 Å, where Ga had 4 P at 2.37 Å. At a charge of 0, with four unpaired electrons and 92% of the atoms' spin on one Mn, it has 4 P at 2.38 Å, where Ga had 4 P at 2.37 Å. At a charge of −1, with five unpaired electrons and 96% of the atoms' spin on one Mn, it has 4 P at 2.43 Å, where Ga had 4 P at 2.37 Å.", "These energies put the crystal 3 meV per atom above its competing phases of other formulas, which is within the functional's error, so it is taken as level with them, which narrows the chemical potentials' range or fixes them.", "The atoms then move, by 1.7 amu^½ Å in mass-weighted distance, and give 0.26 eV to phonons, so the emission peaks at 1.30 eV. Of that relaxation, 0.06 eV is the correction for the cell's size, mostly for the ions' polarisation beyond it. The motion and its forces are only those within the cell. By the forces that set off that motion, the phonons' mean energy is 39 meV, and so the Huang–Rhys factor is 6.6. That makes the band 0.24 eV wide at half its height in the cold, and 0.30 eV at 300 K. The two states' parabolas cross 1.6 eV up, which is the classical barrier to capture without light. Any error in HSE06's gap passes into these energies. Stiff modes rule the phonons' mean energy, so the Huang–Rhys factor is a lower bound. This isn't the light of a transition within Mn's own d or f shells, which wasn't calculated. In our tests of an earlier version of this method in GaN, emission peaks were 0.15 to 0.9 eV too low, or 4 to 26% of its gap.", "Where Mn has a partly filled d or f shell, its levels are less sure, since r²SCAN misplaces such a shell.", "No formation energy is given at a charge of +4, where the spin that lay lowest in PBEsol had some of its charge in a band, so that the one that was kept may be an excited state.", "With the Fermi level less than 0.26 eV below the conduction-band bottom its energy is below zero, so it would form until it had pushed the Fermi level back.", "The chemical potentials rest on energies at 0 K in r²SCAN, by our DFT code, of the elements, the host and any competing phases, each relaxed within its symmetry and searched for lower magnetic states in small cells. Those phases were picked from lists of known and predicted crystals by earlier calculations and learned potentials' estimates, so one may have been missed. Unmeasured cells that seem to be only the host with a little of the guest weren't counted.", "The formation energy depends only on the difference between the two chemical potentials, and other pairs may give the same."], "on HSE06": ["Our DFT code then relaxed the perfect cell and six of the defect's structures in HSE06, on the same lattice. The perfect cell's atoms hardly moved. The valence-band top and the gap of 2.31 eV are HSE06's by our DFT code for the crystal's own cell, whose atoms were relaxed likewise, but on a k-mesh and with its symmetry kept. That hardly changed the gap.", "At each structure's end our DFT code searched for a lower electronic state, with the net spin free. The atoms were held in that search, so it can miss a state that is lower only once they have moved. At a charge of +4 it found a state 1.23 eV lower, with a net moment of 2.0 μB, which isn't counted, since a carrier is in a band or a wide orbital there, which gains too much by exchange with itself in so small a cell.", "With r²SCAN, VASP also relaxed the states that are stable or nearly so in a larger supercell, of 96 atoms whose images lie 13.4 Å apart, and corrected them likewise. That changed their energies by −0.36 eV at +2, −0.23 eV at +1, −0.05 eV at 0 and −0.01 eV at −1. HSE06 wasn't run in that cell, and its energies at those charges are given the same changes. A still larger cell might move a level by up to as much again, either way. Any other charge takes the change of the nearest one that was repeated.", "Counting from the valence-band top, the study from r²SCAN's energies, in the same gap, has (+1/0) at 0.40 eV; (0/−1) at 0.75 eV.", "At a charge of +1, with three unpaired electrons and 80% of the atoms' spin on one Mn, it has 4 P at 2.39 to 2.42 Å, where Ga had 4 P at 2.37 Å. At a charge of 0, with four unpaired electrons and 93% of the atoms' spin on one Mn, it has 4 P at 2.41 Å, where Ga had 4 P at 2.37 Å. At a charge of −1, with five unpaired electrons and 89% of the atoms' spin on one Mn, it has 4 P at 2.44 Å, where Ga had 4 P at 2.37 Å.", "The defect's own relaxation in HSE06 gained 0.02 eV at +4, 0.16 eV at +2, 0.07 eV at +1, 0.03 eV at 0 and 0.01 eV at −1.", "Of that relaxation, 0.06 eV is the correction for the cell's size, mostly for the ions' polarisation beyond it. The motion and its forces are only those within the cell. By the forces that set off that motion, the phonons' mean energy is 39 meV, and so the Huang–Rhys factor is 6.0. That makes the band 0.22 eV wide at half its height in the cold, and 0.28 eV at 300 K. The two states' parabolas cross 2.8 eV up, which is the classical barrier to capture without light. Any error in HSE06's gap passes into these energies. Stiff modes rule the phonons' mean energy, so the Huang–Rhys factor is a lower bound. This isn't the light of a transition within Mn's own d or f shells, which wasn't calculated. This hybrid's light, as it's calculated here, wasn't checked against measurement.", "Where Mn has a partly filled d or f shell, its levels are less sure, since its starting structures and spins come from semilocal functionals, and a hybrid too can misplace such a shell."], "on DD-RSH-CAM": ["Our DFT code then relaxed the perfect cell and six of the defect's structures in DD-RSH-CAM, on the same lattice. The perfect cell's atoms moved by up to 0.01 Å, which gained 0.01 eV, and the defect's structures were given the same moves beforehand. The valence-band top and the gap of 2.46 eV are DD-RSH-CAM's by our DFT code for the crystal's own cell, whose atoms were relaxed likewise, but on a k-mesh and with its symmetry kept. That widened the gap by 0.01 eV. DD-RSH-CAM's share of exact exchange falls from 100% at short range to 13% at long range, which is the inverse of the crystal's electronic permittivity, and is half way between at 0.4 Å.", "At each structure's end our DFT code searched for a lower electronic state, with the net spin free. The atoms were held in that search, so it can miss a state that is lower only once they have moved. For the states that count it found none more than 0.03 eV lower.", "With r²SCAN, VASP also relaxed the states that are stable or nearly so in a larger supercell, of 96 atoms whose images lie 13.4 Å apart, and corrected them likewise. That changed their energies by −0.36 eV at +2, −0.23 eV at +1, −0.05 eV at 0 and −0.01 eV at −1. DD-RSH-CAM wasn't run in that cell, and its energies at those charges are given the same changes. A still larger cell might move a level by up to as much again, either way. Any other charge takes the change of the nearest one that was repeated.", "Counting from the valence-band top, the study from r²SCAN's energies, in HSE06's gap of 2.3 eV, has (+1/0) at 0.40 eV; (0/−1) at 0.75 eV.", "At a charge of +1, with three unpaired electrons and 76% of the atoms' spin on one Mn, it has 4 P at 2.45 to 2.50 Å, where Ga had 4 P at 2.38 Å. At a charge of 0, with four unpaired electrons and 89% of the atoms' spin on one Mn, it has 4 P at 2.46 Å, where Ga had 4 P at 2.38 Å. At a charge of −1, with five unpaired electrons and 93% of the atoms' spin on one Mn, it has 4 P at 2.48 Å, where Ga had 4 P at 2.38 Å.", "In DD-RSH-CAM some of the charge is in a band at a charge of +4, so that state is left out.", "The defect's own relaxation in DD-RSH-CAM gained 0.60 eV at +2, 0.30 eV at +1, 0.12 eV at 0 and 0.03 eV at −1.", "Of that relaxation, 0.06 eV is the correction for the cell's size, mostly for the ions' polarisation beyond it. The motion and its forces are only those within the cell. By the forces that set off that motion, the phonons' mean energy is 39 meV, and so the Huang–Rhys factor is 5.2. That makes the band 0.21 eV wide at half its height in the cold, and 0.26 eV at 300 K. The two states' parabolas cross 4.2 eV up, which is the classical barrier to capture without light. Any error in DD-RSH-CAM's gap passes into these energies. Stiff modes rule the phonons' mean energy, so the Huang–Rhys factor is a lower bound. This isn't the light of a transition within Mn's own d or f shells, which wasn't calculated. This hybrid's light, as it's calculated here, wasn't checked against measurement.", "Where Mn has a partly filled d or f shell, its levels are less sure, since its starting structures and spins come from semilocal functionals, and a hybrid too can misplace such a shell.", "The charge 0 is stable by only 0.10 eV, which is within this method's error, so it may not be stable at all."]}, "run_times": ["HSE06 single point, with a search for lower states, in our DFT code, 2 runs (48 atoms): 78 to 102 s each on 8 vCPUs (AMD EPYC).", "HSE06 relaxation, with a search for lower states, in our DFT code, 7 runs (48 atoms): 37 to 580 s each on 8 vCPUs (AMD EPYC, Intel Xeon).", "HSE06 band edges of the host in our DFT code, 2 runs (8 atoms): 6 to 11 s each on 16 vCPUs (AMD EPYC, Intel Xeon).", "HSE06 relaxation of the host's own cell in our DFT code (8 atoms): 13 s on 8 vCPUs (AMD EPYC).", "DD-RSH-CAM single point, with a search for lower states, in our DFT code, 2 runs (48 atoms): 105 to 286 s each on 8 vCPUs (AMD EPYC, Intel Xeon).", "DD-RSH-CAM relaxation, with a search for lower states, in our DFT code, 7 runs (48 atoms): 64 to 664 s each on 8 vCPUs (AMD EPYC, Intel Xeon).", "DD-RSH-CAM band edges of the host in our DFT code, 2 runs (8 atoms): 10 to 30 s each on 16 vCPUs (AMD EPYC, Intel Xeon).", "DD-RSH-CAM relaxation of the host's own cell in our DFT code (8 atoms): 17 s on 8 vCPUs (AMD EPYC).", "HSE06 single point of a reference in our DFT code, 2 runs (4 to 29 atoms): 24 to 716 s each on 8 vCPUs (AMD EPYC).", "r²SCAN single point, with a search for lower states, in our DFT code, 4 runs (48 atoms): 27 to 133 s each on 8 vCPUs (AMD EPYC, Intel Xeon).", "r²SCAN single point of a reference in our DFT code, 2 runs (4 to 29 atoms): 5 to 75 s each on 8 vCPUs (AMD EPYC)."]}